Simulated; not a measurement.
{"formula": "CaSc2O4", "space_group": "Cmcm", "property": "point defect", "of": {"defect": "O vacancy", "site": ["O", "4c", 0, 0.4505, 0.25]}, "method": {"name": "r²SCAN supercell at one k-point, searched from several starting structures in PBEsol, corrected for its size, and set against HSE06's band edges", "program": "VASP 6.6.1, with our DFT code for the band edges and the permittivity, and pydefect 0.10.1 for the correction", "known_error": "Seven anion vacancies' levels were 0.6 eV from measured ones on average; formation energies were 0.5 eV off for Schottky and Frenkel pairs, nearly all in halides, and a like calculation of neutral oxygen vacancies was 0.8 eV off."}, "notes": ["The remaining notes are on the crystal's structure and ground state.", "The gap in r²SCAN is typically 20 to 30% too narrow, by our tests."], "caution": "Some of these results are doubtful; see the notes after them.", "structure": {"cell": {"a": 3.111, "b": 10.277, "c": 10.363}, "sites": [["Ca", "4c", 0, 0.1121, 0.25], ["Sc", "8f", 0, 0.3663, 0.0724], ["O", "4a", 0, 0, 0], ["O", "4c", 0, 0.4505, 0.25], ["O", "8f", 0, 0.2657, 0.61]], "relaxed_in": "r²SCAN", "starting_structure": "a calculated one from the Alexandria database"}, "values": {"host_band_gap_eV": 4.49, "stable_charges": [2, 1, 0], "further_charges_may_be_stable": true, "transition_levels": [{"charges": "+2/+1", "above_valence_band_eV": 2.98, "below_conduction_band_eV": 1.5}, {"charges": "+1/0", "above_valence_band_eV": 4.34, "below_conduction_band_eV": 0.15}], "formation_energy_with_fermi_level_at_valence_band_top_eV": {"+2": -6.42, "+1": -3.44, "0": 0.9}, "formation_energy_with_fermi_level_in_mid_gap_eV": -1.93, "growth_for_these_energies": {"favours_the_defect": "most", "chemical_potentials_from_elements_at_0_K_eV": {"O": -6.43}, "in_equilibrium_with": ["elemental Sc", "solid CaO from the Materials Project"]}, "opposite_growth": {"chemical_potentials_from_elements_at_0_K_eV": {"O": -1.1}, "in_equilibrium_with": ["O₂ gas at 1000 K and 1 bar"], "adds_to_formation_energy_eV": 5.33}, "unpaired_electrons": {"+2": 0, "+1": 1, "0": 0}, "capture_of_a_carrier": {"charge_before": 1, "captures": "hole", "zero_phonon_line_eV": 2.98, "relaxation_energy_eV": 0.89, "mean_phonon_energy_meV": 56, "huang_rhys_factor": 15.9, "classical_barrier_to_nonradiative_capture_eV": 1.23, "emission_peak_if_radiative_eV": 2.09, "emission_width_at_300_K_eV": 0.59}}, "ground_state": {"method": "r²SCAN", "program": "our DFT code", "energy_above_hull_meV_per_atom": 16, "magnetic_order": "none"}, "notes_on_the_results": {"notes": ["Charges from +2 to 0 were calculated, in a supercell of 98 atoms whose images lie 10.3 Å apart. There, at one mean-value k-point, away from Γ, VASP relaxed eight defect structures with PBEsol, and then, with r²SCAN, the best at each charge that the defect held. A relaxation stops, often at its first step in the second functional, once it is predicted to gain under 4 meV more in the first or 8 meV in the second, and that gain is counted. One that runs out of steps may have up to 50 meV left. The size correction (after Kumagai and Oba) uses a static permittivity of 18 to 23 by axis. Of three sites it is on the one that is lowest at a charge of +2, by 0.25 and 1.02 eV in PBEsol. Its other charges were started only there, and on another site its levels may differ.", "Aligned by the mean electrostatic potential, HSE06's valence-band top lies 0.70 eV below r²SCAN's, and its conduction-band bottom 0.46 eV above r²SCAN's, whose gap is 3.32 eV with the supercell's settings. Unless it is said below, a deep level stays put while those edges move, so its depth changes by that edge's shift.", "At a charge of +2, its 2 nearest Sc (at first 2.03 Å away) move about 0.25 Å outwards, and its 2 nearest Ca (at first 2.28 Å away) move about 0.15 Å outwards. At a charge of +1, with one unpaired electron and 73% of the atoms' spin on two Sc and two Ca, its 2 nearest Sc (at first 2.03 Å away) move about 0.15 Å outwards, and its 2 nearest Ca (at first 2.28 Å away) move about 0.05 Å outwards. At a charge of 0, its 2 nearest Sc (at first 2.03 Å away) move about 0.05 Å outwards, and its 2 nearest Ca (at first 2.28 Å away) move by under 0.05 Å on average.", "At a charge of +1 the defect can capture a hole from the valence-band top, which frees 2.98 eV. The atoms then move, by 1.7 amu^½ Å in mass-weighted distance, and give 0.89 eV to phonons, so the emission peaks at 2.09 eV. Of that relaxation, 0.31 eV is the correction for the cell's size, mostly for the ions' polarisation beyond it. The motion and its forces are only those within the cell. By the forces that set off that motion, the phonons' mean energy is 56 meV, and so the Huang–Rhys factor is 16. That makes the band 0.53 eV wide at half its height in the cold, and 0.59 eV at 300 K. The two states' parabolas cross 1.2 eV up, which is the classical barrier to capture without light. Any error in HSE06's gap passes into these energies. Stiff modes rule the phonons' mean energy, so the Huang–Rhys factor is a lower bound. The hole is taken from its band's edge, though by this method it first traps itself in this crystal, by 0.48 eV, which would lower the zero-phonon line by as much. In our tests in GaN, this method's emission peaks were 0.15 to 0.9 eV too low.", "No run was made at a negative charge, since the search stops where PBEsol shows no level of the defect's own for more electrons, so such a state isn't ruled out.", "O₂ is taken as no richer than at 1000 K and 1 bar, and all else is at 0 K. With the Fermi level less than 3.44 eV above the valence-band top its energy is below zero, so it would form until it had pushed the Fermi level back.", "The level (+1/0) lies inside r²SCAN's own conduction band, and would leave the gap if it moved with that edge to HSE06's. HSE06 often makes so wide a gap too narrow, by a few tenths of an eV or, in the widest, by over 2 eV, so levels may lie further from one edge or both than is given, and one just inside the true gap may be missed. The edges' error also passes into the formation energies of charged states, and of those with a shallow or localised carrier.", "The remaining notes are on the crystal's structure and ground state.", "The crystal lies 16 meV per atom above another structure of this formula, a measured one (COD 1528585) in space group Pnma."]}, "run_times": {"this_property": ["Our DFT code, r²SCAN single point (14 atoms, 80 k-points): 13 s on 4 vCPUs (AMD EPYC).", "Our DFT code, HSE06 single point (14 atoms, 48 k-points): 42 s on 16 vCPUs (AMD EPYC).", "Our DFT code, r²SCAN single point with band energies (14 atoms, 108 k-points, bands at 4 k-points): 12 s on 4 vCPUs (AMD EPYC).", "Our DFT code, r²SCAN DFPT Γ-point phonons, permittivity and Born charges with their ground state (14 atoms, 80 k-points, further k-points of its own for the field's response): 26 s on 16 vCPUs (AMD EPYC).", "pydefect, finite-size charge corrections, 9 runs: 2 to 5 s each on 4 vCPUs (Intel Xeon), summing to 31 s.", "Its runs, timed or not, include those on the perfect crystal, and any on an element, but not those behind its hull of competing phases."]}}